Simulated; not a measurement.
{"formula": "Ni3In2Se2", "space_group": "R-3m", "property": "electric field gradients and quadrupole couplings", "method": {"name": "r²SCAN", "program": "our DFT code", "known_error": "In our tests on 74 crystals, 83 quadrupole couplings of various elements lay typically 10% from the measured ones, and within 25% four times in five, though small ones can be far off."}, "notes": ["The gradients are for atoms at rest. Vzz is the tensor's principal value of largest size. A coupling is the size of eQVzz/h, for the isotope's tabulated quadrupole moment Q (Stone, IAEA, INDC(NDS)-0833, 2021). A site's number counts its element's sites in the structure's order.", "Spin–orbit coupling is left out, which can move the gradients at and beside In. In our tests it moved some heavy elements' by next to nothing, and Bi's in Bi₂Se₃ by over half.", "The gradient at Ni is less sure than the known error says. In our repeats of gradients over 0.3 × 10²¹ V/m² that passed our other checks, our DFT code's and VASP's sizes differed by over a quarter at 17 of 48 sites of Ni and 12 of 44 of Ir, against 4% of all others."], "caution": "Some of these results are doubtful; see the notes after them.", "values": {"sites": {"Ni": {"Vzz_1e21_V_per_m2": 3.49, "asymmetry": 0.07, "isotope": "61Ni", "quadrupole_coupling_size_MHz": 13.7, "highest_NQR_line_MHz": 6.83}, "In1": {"Vzz_1e21_V_per_m2": -20.8, "asymmetry": 0.0, "Vzz_axis": "along c", "isotope": "115In", "quadrupole_coupling_size_MHz": 388, "highest_NQR_line_MHz": 64.7}, "In2": {"Vzz_1e21_V_per_m2": 25.3, "asymmetry": 0.0, "Vzz_axis": "along c", "isotope": "115In", "quadrupole_coupling_size_MHz": 472, "highest_NQR_line_MHz": 78.6}, "Se": {"Vzz_1e21_V_per_m2": -5.59, "asymmetry": 0.0}}}, "structure": {"cell": {"a": 5.421, "c": 14.148}, "sites": [["Ni", "9d", 0.5, 0, 0.5], ["In", "3a", 0, 0, 0], ["In", "3b", 0, 0, 0.5], ["Se", "6c", 0, 0, 0.2825]], "relaxed_in": "r²SCAN", "starting_structure": "a calculated one from the Materials Project"}, "ground_state": {"method": "r²SCAN", "program": "our DFT code", "energy_above_hull_meV_per_atom": 27, "magnetic_order": "none"}, "notes_on_the_results": {"notes": ["By Löwdin's projections, In1's p orbital along the axis of Vzz holds 0.87 electrons, and the two across it 0.52 each on average; In2's p orbital along the axis of Vzz holds 0.44 electrons, and the two across it 0.77 each on average. These counts move charge from anions to cations, so they compare only between sites with like neighbours, and to about 0.03 electron. In our tests such counts followed large changes of a gradient, but not always those of about 10%.", "At Ni and Se, a coarser mesh of k-points may change the gradient by up to a quarter, or by 0.04 × 10²¹ V/m² where it is small."]}, "run_times": {"this_property": ["Our DFT code, r²SCAN single point with electric field gradients (7 atoms, 15×15×15 k-mesh): 21 s on 16 vCPUs (Intel Xeon).", "Our DFT code, r²SCAN single point with electric field gradients (7 atoms, 12×12×12 k-mesh): 22 s on 4 vCPUs (AMD EPYC).", "Our DFT code, r²SCAN single point (7 atoms, 9×9×9 k-mesh): 15 s on 4 vCPUs (AMD EPYC).", "Together these used 8.1 vCPU-minutes."]}}